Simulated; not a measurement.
{"formula": "La2YCu2Ga2", "space_group": "R-3m", "property": "orbital make-up of the electronic states", "method": {"name": "r²SCAN, with Löwdin's projections of the states", "program": "our DFT code", "known_error": "In our tests on 61 crystals, our DFT code and VASP agreed within 0.05 eV on a centre and 1 point on a share nine times in ten, but another choice of orbitals often changes a share by 10 to 60% of itself, and typically moves a centre by 0.1 eV, or by 0.3 for an early metal's d and 0.7 for a metal's p."}, "notes": ["Our DFT code projects the states on free atoms' orbitals, made orthogonal by Löwdin's method, and our own script averages over energy, so counts and shares are approximate.", "A shell's centre is the mean energy of the middle 80% of its filled states, over all its element's atoms, and its marks are the means around their 10% and 90% points. Its count includes its share of the bonds, so a formally empty shell has one too.", "Energies are from the Fermi level, and states are counted down to −12 eV, or −17 for La 5d, Y 4d, Ga 4s and Ga 4p. A shell may have gaps between its marks, so its centre is a mean and needn't be a level. Weight in a distant band can pull a mark far out, and the centre too.", "Densities of states are of both spins, and are converged to about 5%, except beside narrow peaks and in dips. Those at the Fermi level are averaged over about 0.1 eV, so beside a steep edge they take in its tail.", "The rest of the states lies in shells that aren't named, such as most elements' outer s, or in no orbital, as between the atoms. Most metals' empty p shells aren't projected on, so their neighbours' counts and shares take in part of that weight.", "The d shells of La and Y are wide enough to take in part of the neighbours' states, so their weight in the filled states and at the Fermi level can be too high.", "The f shell of La is empty in the free atom, so its count is mixed in from other states, and its weight in the filled states and at the Fermi level depends much on the projection."], "structure": {"cell": {"a": 4.387, "c": 27.522}, "sites": [["La", "6c", 0, 0, 0.1294], ["Y", "3a", 0, 0, 0], ["Cu", "6c", 0, 0, 0.3938], ["Ga", "6c", 0, 0, 0.2693]], "relaxed_in": "r²SCAN", "starting_structure": "a calculated one from the Alexandria database"}, "values": {"filled_shells": {"La 5d": {"electrons_per_atom": 2.4, "centre_eV": -1.6, "lower_mark_eV": -5.1, "upper_mark_eV": -0.3}, "La 4f": {"electrons_per_atom": 0.2, "centre_eV": -0.98, "lower_mark_eV": -3.3, "upper_mark_eV": -0.1}, "Y 4d": {"electrons_per_atom": 2.1, "centre_eV": -2.3, "lower_mark_eV": -6.1, "upper_mark_eV": -0.3}, "Cu 3d": {"electrons_per_atom": 9.7, "centre_eV": -3.11, "lower_mark_eV": -3.6, "upper_mark_eV": -2.6}, "Ga 4s": {"electrons_per_atom": 1.2, "centre_eV": -6.38, "lower_mark_eV": -7.4, "upper_mark_eV": -2.8}, "Ga 4p": {"electrons_per_atom": 2.5, "centre_eV": -1.96, "lower_mark_eV": -4.3, "upper_mark_eV": -0.4}}, "states_at_the_fermi_level_per_eV_per_atom": 0.58, "mean_states_per_eV_per_atom_in_ranges_from_the_fermi_level": {"−1.5 to 0 eV": 0.75, "−0.3 to 0 eV": 0.61, "0 to 0.3 eV": 0.46, "0 to 1.5 eV": 0.68}, "shares_at_the_fermi_level_percent": {"La 5d": 44, "Ga 4p": 18, "Y 4d": 16, "La 4f": 6, "Cu 3d": 4, "Ga 4s": 1, "the rest": 9}, "states_at_the_fermi_level_per_eV_per_atom_of_its_element": {"La 5d": 0.9, "La 4f": 0.13, "Y 4d": 0.66, "Cu 3d": 0.09, "Ga 4s": 0.023, "Ga 4p": 0.37}}, "ground_state": {"method": "r²SCAN", "program": "our DFT code", "energy_above_hull_meV_per_atom": 44, "magnetic_order": "none"}, "notes_on_the_results": {"notes": ["Within 1.5 eV of the Fermi level the density of states, per eV and atom and averaged over about 0.1 eV, is highest (1.00) at +1.00 eV. Within 1.5 eV of the Fermi level it is lowest (0.21) at +0.40 eV."]}, "run_times": {"this_property": ["Our DFT code, r²SCAN single point with density of states (7 atoms, 10×10×10 k-mesh, 18×18×18 k-mesh for the density of states): 35 s on 16 vCPUs (AMD EPYC)."]}}